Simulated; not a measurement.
{"formula": "TiNi15Sb4", "space_group": "P4/mmm", "property": "relaxed structure and formation energy", "method": {"name": "r²SCAN", "program": "dft", "known_error": "On magnetic metals in our tests, it missed measured formation enthalpies by 0.08 eV per atom and volumes by 2% on average. Its competing phases and elements may have used any of our builds. Put on one zero, their energies agreed within 0.13 meV per atom in nine of ten, but about one magnetic run in fifty ended in another state."}, "notes": ["A learned potential took the relaxation's first steps, and DFT finished it. No distortion of lower symmetry was looked for, except any that an order of spins or orbitals brings, so the crystal may be unstable against one.", "The values with spin–orbit coupling rest on a further run, with no atom moved and the spins started along c. All the others leave it out.", "The hull is built from a list of measured and predicted phases of these elements, in the same method. Most of those were relaxed by a learned potential and then loosely by DFT, which in a few left the potential's cell as it was.", "In our tests the cohesive energies of 22 transition metals missed by 0.4 eV per atom on average, and a compound carries its elements' errors in proportion.", "The states at the Fermi level are averaged over about 0.1 eV.", "A label such as Ni1 counts that element's sites, in the structure's order.", "The formation energy is relative to ω-Ti (lower in r²SCAN than its usual form), ferromagnetic fcc Ni and rhombohedral Sb.", "Our list of phases has no other structure of this formula, so none was compared."], "caution": "Some of these results are doubtful; see the notes after them.", "structure": {"cell": {"a": 3.675, "c": 18.28}, "sites": [["Ti", "1a", 0, 0, 0], ["Ni", "1c", 0.5, 0.5, 0], ["Ni", "2e", 0, 0.5, 0.5], ["Ni", "2h", 0.5, 0.5, 0.1963], ["Ni", "2h", 0.5, 0.5, 0.3984], ["Ni", "4i", 0, 0.5, 0.094], ["Ni", "4i", 0, 0.5, 0.297], ["Sb", "2g", 0, 0, 0.1957], ["Sb", "2g", 0, 0, 0.3985]], "relaxed_in": "r²SCAN", "before_relaxation": {"source": "a calculated one from the Alexandria database", "space_group": "P4/mmm", "cell": {"a": 3.718, "c": 18.432}, "sites": [["Ti", "1a", 0, 0, 0], ["Ni", "1c", 0.5, 0.5, 0], ["Ni", "2e", 0, 0.5, 0.5], ["Ni", "2h", 0.5, 0.5, 0.1965], ["Ni", "2h", 0.5, 0.5, 0.3982], ["Ni", "4i", 0, 0.5, 0.0937], ["Ni", "4i", 0, 0.5, 0.2971], ["Sb", "2g", 0, 0, 0.1955], ["Sb", "2g", 0, 0, 0.3985]]}}, "values": {"formation_energy_eV_per_atom": -0.16, "energy_above_hull_meV_per_atom": 35, "cohesive_energy_eV_per_atom": 4.39, "band_gap_eV": 0.0, "states_at_fermi_level_per_eV_per_atom": 0.79, "unenhanced_sommerfeld_coefficient_mJ_per_K2_per_mol_of_atoms": 1.86, "density_g_per_cm3": 9.52, "volume_Å3_per_atom": 12.34, "magnetic_order": "ferromagnetic", "kind_of_order_is_decided_in_this_method": false, "net_moment_μB_per_formula_unit": 0.8, "formation_energy_with_spin_orbit_eV_per_atom": -0.158, "band_gap_with_spin_orbit_eV": 0.0, "dimensions_of_bonding": 3, "is_polar": false, "nearest_neighbours_Å": {"Ni–Ni": 2.52, "Ti–Ni": 2.52, "Ni–Sb": 2.6}, "neighbours": {"Ti": "12 Ni (8 at 2.52 and 4 at 2.60 Å) [cuboctahedron]", "Ni1": "8 Ni at 2.52 Å and 4 Ti at 2.60 Å [cuboctahedron]", "Ni2, Ni3, Ni4 and Ni6": "8 Ni at 2.60 to 2.62 Å and 4 Sb at 2.60 to 2.61 Å [cuboctahedron]", "Ni5": "2 Ti at 2.52 Å, 8 Ni (2 at 2.52, 4 at 2.60 and 2 at 2.62 Å) and 2 Sb at 2.61 Å [cuboctahedron]", "Sb1 and Sb2": "12 Ni at 2.60 to 2.61 Å [cuboctahedron]"}, "shortest_distances_of_other_pairs_Å": {"Ti–Sb": 3.58, "Ti–Ti": 3.67, "Sb–Sb": 3.67}, "lowest_mixture_of_other_formulas": [{"formula": "NiSb", "space_group": "P6_3/mmc", "share_of_atoms": 0.4, "formation_energy_eV_per_atom": -0.255, "structure_is_from": "the Materials Project"}, {"formula": "Ni", "share_of_atoms": 0.4}, {"formula": "TiNi3", "space_group": "P6_3/mmc", "share_of_atoms": 0.2, "formation_energy_eV_per_atom": -0.465, "structure_is_from": "the Materials Project"}], "energy_above_that_mixture_meV_per_atom": 35}, "notes_on_the_results": {"notes": ["The relaxed crystal is itself among the listed phases, one from Alexandria.", "The magnetic order is undecided, since the lowest states are too close to rank with confidence. DFT often gives a metal weak moments that the real one lacks, so this one's may not be real.", "Its states at the Fermi level have no value with spin–orbit coupling, since the ground state and the further runs with it and without it don't all have the same net moment, which may or may not be the coupling's doing."]}, "run_times": {"relaxation_and_ground_state": ["The learned potential PET-OMat, first guess at the structure, which DFT may not use (20 atoms): 9 s on 4 vCPUs (AMD EPYC).", "r²SCAN single point, 9 runs (20 atoms): from 31 s to 95 s (both of those: 128 k-points, spin-polarised, light settings) on 4 vCPUs, summing to 7.4 min.", "r²SCAN single point, 5 runs (20 atoms): from 26 s (128 k-points, spin-polarised, light settings) to 47 s (900 k-points, spin-polarised) on 16 vCPUs, summing to 2.9 min.", "r²SCAN relaxation (20 atoms, 144 k-points, spin-polarised, 5 steps): 33 s on 16 vCPUs (Intel Xeon).", "r²SCAN single point with band energies (20 atoms, 900 k-points, bands at 124 k-points, spin-polarised): 92 s on 16 vCPUs (Intel Xeon).", "r²SCAN single point with density of states, 2 runs (20 atoms, 98 k-points, 784-point k-mesh for the density of states, spin-polarised): 28 to 32 s each on 16 vCPUs (AMD EPYC).", "r²SCAN+SOC single point with density of states (20 atoms, 98 k-points, 784-point k-mesh for the density of states): 3.1 min on 16 vCPUs (Intel Xeon).", "Together these used 2.9 vCPU-hours."]}}